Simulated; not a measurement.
{"formula": "KSn(C2O4)F", "space_group": "P2_1/c", "property": "band gap", "method": {"name": "HSE06, without phonons or spin–orbit coupling, but for the values that name the coupling", "program": "dft", "known_error": "In our tests on 150 semiconductors to which it gave 1 to 4 eV, HSE06 missed the measured gap by 0.3 eV on average, and was up to about 1 eV too narrow in ionic ones."}, "notes": ["HSE06's band edges were sought on its k-mesh, at points where the ground state's bands lie at or near their edges, and where its own levels pointed to a narrower gap. So a place that symmetry doesn't fix is usually taken from those bands, and is only rough.", "The change that spin–orbit coupling makes to the gap is from HSE06 made self-consistent with it.", "Coordinates of k are in the reciprocal axes of the conventional cell."], "structure": {"cell": {"a": 7.683, "b": 9.52, "c": 7.6, "beta": 112.05}, "sites": [["K", "4e", 0.1159, 0.3218, 0.416], ["Sn", "4e", 0.3512, 0.6839, 0.4534], ["C", "4e", 0.256, 0.517, 0.0513], ["C", "4e", 0.2929, 0.502, 0.8649], ["O", "4e", 0.2307, 0.0873, 0.6334], ["O", "4e", 0.2572, 0.6448, 0.1071], ["O", "4e", 0.3248, 0.1139, 0.3125], ["O", "4e", 0.2877, 0.6188, 0.7782], ["F", "4e", 0.0764, 0.627, 0.3664]], "relaxed_in": "r²SCAN+rVV10", "starting_structure": "a measured one from the Crystallography Open Database"}, "values": {"band_gap_eV": 3.69, "gap_type": "indirect", "valence_top_at": "Γ", "conduction_bottom_at": "near k = (0.53, 0, −0.45)", "least_direct_gap_eV": 3.82, "least_direct_gap_at": "near k = (0.33, 0, −0.2)", "band_gap_with_spin_orbit_eV": 3.68, "least_direct_gap_with_spin_orbit_eV": 3.81}, "ground_state": {"method": "r²SCAN+rVV10", "program": "dft", "energy_above_hull_meV_per_atom": 126, "band_gap_eV": 2.82, "band_gap_with_spin_orbit_eV": 2.82, "magnetic_order": "none"}, "notes_on_the_results": {"notes": ["The remaining notes are on the crystal's structure and ground state.", "Its volume ends 7% smaller than in the measured structure from which it began. The calculation leaves out thermal and zero-point expansion."]}, "run_times": {"this_property": ["HSE06 single point with band energies, 2 runs (36 atoms): 37 s (8 k-points, bands at 2 k-points) and 69 s (20 k-points, bands at 8 k-points) on 16 vCPUs (AMD EPYC).", "HSE06+SOC single point with band energies (36 atoms, 8 k-points, bands at 2 k-points): 2.0 min on 32 vCPUs (AMD EPYC).", "Together these used 93 vCPU-minutes."]}}